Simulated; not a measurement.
{"title": "The binding of Mg–O pairs in Ru", "host": {"structure": "hexagonal close-packed", "space_group": "P6_3/mmc (194)", "sites_in_the_supercell": 96, "its_shortest_side_Å": 10.8}, "method": "Plane-wave PAW DFT in VASP 6.6.1, at 0 K and with no zero-point energy, in one periodic supercell of the ideal crystal. The learned potential PET-MAD proposed starts, and r²SCAN relaxed them. PBEsol and RPBE are single points on those structures, scaled to each one's own volume, and might themselves prefer others. All three share r²SCAN's corrections for a denser k-mesh and for elastic images. Relaxations were at a fixed lattice, at 420 eV on a 3×3×2 shifted mesh. The pairs' began shaken, and any symmetry that they nearly ended with was then made exact. The guests' values are from final single points at 500 eV, on a 4×4×4 shifted mesh, with Gaussian smearing of 0.2 eV extrapolated to none. The denser mesh is 6×6×6 shifted, with r²SCAN's density held, so VASP warns of its stress and forces, which aren't used. The ratios of the host's axes are r²SCAN's in our DFT code, another code. The potential relaxed 42 placings of the pair, and r²SCAN 5 of those: the nearest few, and the potential's lowest. So a lower form, or a bound one further apart, can have been missed. Of the forms that the potential's lowest led to, 1 lay over 0.12 eV above r²SCAN's lowest at the relaxations' settings, and went no further. Sites are compared without the correction for images, with a replaced atom going to the bulk. No run with a guest had spin.", "definitions": "A binding energy is the total energy of the two lone guests' cells, less that of the pair's cell and the perfect one, so it's positive where they attract. It's corrected for each cell's elastic energy with its periodic images, by point dipoles in an anisotropic continuum, from r²SCAN's stresses and stiffness in all three methods. Each guest is on the site that r²SCAN found lowest for it alone, of those listed as tried, and may shift in a pair. Only the lowest place of each sort is given, and another, such as a second kind of void, can lie within 0.03 eV. The host lacks only the atoms that the guests replace. No further vacancy, antisite or third guest takes part, and nothing precipitates, though any of those may lie far lower. Spins are collinear, with no spin–orbit coupling. A relaxation volume is that by which the free crystal would swell, and a moment is that in the atom's own sphere. A guest's neighbours are the host's atoms up to 0.35 Å beyond its nearest. A lone guest's offset of under 0.1 Å from its site may only be left from a shaken start.", "lab_check": "Pairs of a substitutional and an interstitial guest missed our mark against measurements. For O with Ti, V and Ta in Nb, r²SCAN binds too weakly by 0.19, 0.14 and 0.24 eV (27, 25 and 80%), so its mean error is 37% of their mean binding, where the mark was 30%. The signs and the order are right. Those measurements (Lauf and Altstetter, Acta Metall. 27, 1979) rest on a model of trapping in alloys of a few per cent. No other host, and no interstitial but O, was checked.", "known_errors": "The cell's size is probably the largest error. Going from 108 to 256 atoms moved r²SCAN's binding energy of the closest pair by 0.004 eV (2%) for Al–Al in Cu and 0.005 (10%) for Cu–Cu in Al, but by 0.08 (48%) for Ti–O in Al, whose greatest fell by 0.06 (60%). So one of under about 0.1 eV may be the cell's, even where the methods agree. Relaxing at the coarser settings can leave 0.02 eV, which is 20% of a weak binding of 0.1 eV. In five cases, denser meshes moved r²SCAN's by up to 0.024 eV (at most 14% of a case's largest), and the other two methods', with the shared correction, by up to 0.04 (at most 42%). In two, a higher cutoff with harder datasets moved them by up to 0.008 eV (5%). Those tests moved a lone guest's relaxation volume by up to 1.3 Å³ (20%). A harder search with the same potential, from another seed, found no lower pair in 6 of 6 cases. All these tests were in Al or Cu, but for one of the self-consistent mesh in Mo. Halving the smearing moves a binding energy by 0.005 eV on average (5% of a weak one), and by up to 0.025. No second code has repeated these values.", "host's_volume_per_atom_Å³": {"r²SCAN": 13.56, "PBEsol": 13.33, "RPBE": 13.97}, "lone_guests_in_r²SCAN": {"Mg": {"site": "in place of Ru", "neighbours_Å": "6 Ru at 2.69, 6 Ru at 2.74", "off_its_site_Å": 0.0, "Bader_charge": 1.54, "relaxation_volume_Å³": 2.3, "principal_elastic_dipoles_eV": [3.5, 3.5, 8.2]}, "O": {"site": "between the sites", "other_sites_tried_eV_above_it": {"off-centre in a vacancy of Ru": 0.26}, "neighbours_Å": "1 Ru at 1.88, 3 Ru at 1.91", "Bader_charge": -0.96, "relaxation_volume_Å³": 11.0, "principal_elastic_dipoles_eV": [19.2, 19.2, 32.4]}}, "pairs": [{"distance_Å": 1.79, "binding_energy_eV": {"r²SCAN": 1.118, "PBEsol": 1.079, "RPBE": 1.017}, "of_which_the_corrections_eV": {"for_images": -0.001, "to_the_densest_mesh": -0.04}, "r²SCAN": {"shared_neighbours": 0, "change_in_relaxation_volume_Å³": -1.9, "host's_largest_move_Å": 0.2, "Mg": {"neighbours_Å": "3 Ru at 2.49, 6 Ru at 2.78", "off_its_site_Å": 0.35, "Bader_charge": 1.54}, "O": {"neighbours_Å": "3 Ru at 1.91", "Bader_charge": -1.06}}}, {"distance_Å": 1.84, "binding_energy_eV": {"r²SCAN": 0.866, "PBEsol": 0.814, "RPBE": 0.787}, "of_which_the_corrections_eV": {"for_images": 0.003, "to_the_densest_mesh": -0.041}, "r²SCAN": {"shared_neighbours": 0, "change_in_relaxation_volume_Å³": -1.5, "host's_largest_move_Å": 0.31, "Mg": {"neighbours_Å": "2 Ru at 2.56, 2 Ru at 2.61, 2 Ru at 2.70, 2 Ru at 2.77, 1 Ru at 2.84", "off_its_site_Å": 0.25, "Bader_charge": 1.55}, "O": {"neighbours_Å": "1 Ru at 1.90, 2 Ru at 1.91", "Bader_charge": -1.07}}}, {"distance_Å": 3.11, "binding_energy_eV": {"r²SCAN": 0.17, "PBEsol": 0.184, "RPBE": 0.165}, "of_which_the_corrections_eV": {"for_images": 0.023, "to_the_densest_mesh": -0.033}, "r²SCAN": {"shared_neighbours": 2, "change_in_relaxation_volume_Å³": 0.0, "host's_largest_move_Å": 0.38, "Mg": {"neighbours_Å": "1 Ru at 2.68, 2 Ru at 2.69, 1 Ru at 2.71, 3 Ru at 2.73, 2 Ru at 2.74, 3 Ru at 2.76", "off_its_site_Å": 0.02, "Bader_charge": 1.53}, "O": {"neighbours_Å": "1 Ru at 1.88, 3 Ru at 1.91", "Bader_charge": -0.96}}}, {"distance_Å": 3.91, "binding_energy_eV": {"r²SCAN": 0.042, "PBEsol": 0.026, "RPBE": 0.016}, "of_which_the_corrections_eV": {"for_images": 0.022, "to_the_densest_mesh": -0.038}, "r²SCAN": {"shared_neighbours": 1, "change_in_relaxation_volume_Å³": -0.4, "host's_largest_move_Å": 0.37, "Mg": {"neighbours_Å": "1 Ru at 2.57, 1 Ru at 2.64, 1 Ru at 2.65, 1 Ru at 2.67, 2 Ru at 2.71, 2 Ru at 2.72, 1 Ru at 2.74, 2 Ru at 2.76, 1 Ru at 2.80", "off_its_site_Å": 0.06, "Bader_charge": 1.53}, "O": {"neighbours_Å": "1 Ru at 1.88, 3 Ru at 1.91", "Bader_charge": -0.96}}}], "greatest_binding_energy_of_these_eV": {"r²SCAN": 1.118, "PBEsol": 1.079, "RPBE": 1.017}, "the_methods'_agreement": {"the_closest_form": "attracts in r²SCAN, PBEsol and RPBE", "each_method's_lowest_form": "attracts in r²SCAN, PBEsol and RPBE", "methods_that_prefer_another_form_than_r²SCAN's_by_over_0.02_eV": "none"}, "pairing_constant": {"about": "The number of pairs over the product of the lone guests' numbers, all three counted per host atom, in a dilute solution at equilibrium. It's summed over the listed forms that bind, each by its number of orientations, and has no vibrational or magnetic entropy, so it's good only to an order of magnitude at best. It's less sure where a lone guest rattles on its site, as F does in Cu, whose 24 orientations could as well count as one. The guests may not move fast enough to reach it.", "log10_at_100_°C": {"r²SCAN": 15.1, "PBEsol": 14.6, "RPBE": 13.7}, "log10_at_400_°C": {"r²SCAN": 8.4, "PBEsol": 8.1, "RPBE": 7.6}}, "atoms_near_r²SCAN's_lowest_pair_Å": "Mg 0.00 0.00 0.00; O 0.00 0.00 -1.79; Ru 1.50 -0.87 -2.59; Ru 0.00 1.73 -2.59; Ru -1.50 -0.87 -2.59; Ru 1.41 -0.81 1.89; Ru 0.00 1.63 1.89; Ru -1.41 -0.81 1.89; Ru -1.38 2.39 -0.34; Ru 1.38 -2.39 -0.34; Ru 2.76 0.00 -0.34; Ru 1.38 2.39 -0.34; Ru -2.76 0.00 -0.34; Ru -1.38 -2.39 -0.34; Ru 0.00 0.00 -4.66; Ru 2.71 1.57 -2.48; Ru -2.71 1.57 -2.48; Ru 0.00 -3.13 -2.48", "doubts": ["Some of these results are doubtful; see the notes after them."], "notes_on_the_results": {"doubts": ["At 3.91 Å, the correction to the densest mesh is over half the size of r²SCAN's binding energy, and a denser one could change it again. The methods share that correction, so their agreement doesn't test it."]}, "run_times": ["a reference's energy against its size, by r²SCAN in VASP (2 atoms): 155 s on 32 vCPUs (AMD EPYC).", "a reference's energy against its size, by PBEsol in VASP (2 atoms): 89 s on 32 vCPUs (AMD EPYC).", "a reference's energy against its size, by RPBE in VASP (2 atoms): 108 s on 32 vCPUs (AMD EPYC).", "a relaxation by r²SCAN at the quick settings, in VASP, 12 runs (96 to 97 atoms): 1,445 to 8,890 s each on 32 vCPUs (AMD EPYC, Intel Xeon).", "the strained host, for its stiffness, by r²SCAN in VASP, 6 runs (2 atoms): 556 to 1,048 s each on 32 vCPUs (AMD EPYC).", "tests of the perfect cell for a distortion and a moment, by r²SCAN in VASP (96 atoms): 9,716 s on 32 vCPUs (AMD EPYC).", "a single point by r²SCAN at the final settings, and on a denser mesh with its density held, in VASP, 8 runs (96 to 97 atoms): 3,997 to 30,512 s each on 32 vCPUs (AMD EPYC, Intel Xeon).", "a search with the learned potential PET-MAD, 6 runs: 31 to 221 s each on 8 vCPUs (AMD EPYC, Intel Xeon).", "a single point by PBEsol at the final settings, in VASP, 7 runs (96 to 97 atoms): 826 to 4,744 s each on 32 vCPUs (AMD EPYC, Intel Xeon).", "a single point by RPBE at the final settings, in VASP, 7 runs (96 to 97 atoms): 623 to 6,005 s each on 32 vCPUs (AMD EPYC, Intel Xeon)."]}